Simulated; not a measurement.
{"formula": "C18H38N4O7", "space_group": "C2", "property": "effective masses", "method": {"name": "r²SCAN+rVV10 without spin–orbit coupling or phonons, as the bare bands' conductivity masses, averaged over each edge's carriers at 300 K", "program": "The DFT code and BoltzTraP2 26.3.1"}, "notes": ["A carrier's mass is the harmonic mean over directions.", "The distance to the next band is the least at one k-point, among the states within 0.1 eV of the edge.", "A density-of-states mass gives the effective density of states at 300 K, and can lie under the conductivity mass where a band isn't parabolic.", "Values are capped at 50 mₑ. A heavier mass is only rough, and the interpolation's noise can make it far too light.", "Coordinates of k are in the reciprocal axes of the conventional cell.", "The remaining notes are on the crystal's structure and ground state.", "In a crystal of molecules, the gap in r²SCAN+rVV10 was typically 35 to 45% narrower than by G₀W₀ in our tests."], "structure": {"cell": {"a": 31.916, "b": 6.183, "c": 5.53, "beta": 92.79}, "sites": [["C", "4c", 0.0416, 0, 0.794], ["C", "4c", 0.0782, 0.1434, 0.7308], ["C", "4c", 0.0986, 0.0655, 0.5026], ["C", "4c", 0.1016, 0.6802, 0.1697], ["C", "4c", 0.1379, 0.7708, 0.3324], ["C", "4c", 0.1665, 0.5887, 0.4325], ["C", "4c", 0.1848, 0.4352, 0.2484], ["C", "4c", 0.2099, 0.2588, 0.3835], ["C", "4c", 0.2125, 0.5522, 0.0737], ["H", "4c", 0.022, 0.5682, 0.082], ["H", "4c", 0.0147, 0.0251, 0.6674], ["H", "4c", 0.0327, 0.0383, 0.9765], ["H", "4c", 0.0346, 0.3923, 0.7625], ["H", "4c", 0.0505, 0.8306, 0.7883], ["H", "4c", 0.0631, 0.4085, 0.5087], ["H", "4c", 0.0833, 0.481, 0.7888], ["H", "4c", 0.1012, 0.1444, 0.8839], ["H", "4c", 0.1232, 0.8149, 0.6999], ["H", "4c", 0.1489, 0.4939, 0.5608], ["H", "4c", 0.1556, 0.8798, 0.2197], ["H", "4c", 0.1587, 0.3586, 0.1446], ["H", "4c", 0.1923, 0.6649, 0.5394], ["H", "4c", 0.1907, 0.1715, 0.5103], ["H", "4c", 0.1958, 0.6815, 0.9759], ["H", "4c", 0.2222, 0.1415, 0.2574], ["H", "4c", 0.2239, 0.4396, 0.9396], ["H", "4c", 0.2366, 0.3297, 0.4866], ["H", "4c", 0.2399, 0.6217, 0.1717], ["O", "2a", 0, 0.4785, 0], ["O", "4c", 0.0667, 0.6478, 0.2559], ["O", "4c", 0.0919, 0.1574, 0.3069], ["O", "4c", 0.1112, 0.641, 0.9541], ["N", "4c", 0.0636, 0.3692, 0.6904], ["N", "4c", 0.1231, 0.8912, 0.5359]], "relaxed_in": "r²SCAN+rVV10", "starting_structure": "a measured one from the Crystallography Open Database"}, "values": {"electron_mass_mₑ": 8.6, "electron_masses_by_direction_mₑ": {"at 6° from c": 4.2, "along b": 14, "at 6° from the normal to the bc plane": 24}, "electron_density_of_states_mass_mₑ": 7.8, "effective_density_of_conduction_states_at_300_K_per_cm3": 5.5e+20, "conduction_bottom_at": "near k = (0.38, 0, −0.42)", "distance_to_the_next_conduction_band_eV": 0.0, "hole_mass_mₑ": 9.9, "hole_masses_by_direction_mₑ": {"along c": 3.9, "along b": 22, "normal to the bc plane": "over 50"}, "hole_density_of_states_mass_mₑ": 7.3, "effective_density_of_valence_states_at_300_K_per_cm3": 5e+20, "valence_top_at": "zone-boundary point k = (0.5, 0.5, 0)", "distance_to_the_next_valence_band_eV": 0.04}, "ground_state": {"method": "r²SCAN+rVV10", "program": "dft", "energy_above_hull_meV_per_atom": 85, "magnetic_order": "none"}, "notes_on_the_results": {"notes": ["Holes, whose edge lies at the zone-boundary point k = (0.5, 0.5, 0): 3.94 mₑ along c, 21.5 along b and 250 normal to the bc plane, with a harmonic mean of 9.87. Their density-of-states mass, with all bands and valleys, is 7.33 mₑ. At the edge's own wavevector, the next band lies 0.05 eV lower. Among the states within 0.1 eV of the edge, that vertical distance falls to about 0.04 eV.", "The remaining notes are on the crystal's structure and ground state.", "Its volume ends 7% smaller than in the measured structure from which it began. The calculation leaves out thermal and zero-point expansion."], "on_the_method": {"known_error": "We have no test on crystals of molecules or on bands as narrow as its electrons' and holes', whose masses depend strongly on the functional, and whose real carriers often hop as small polarons."}}, "run_times": {"this_property": ["r²SCAN+rVV10 single point with band energies, 6 runs (67 atoms, 20 k-points): from 6 s (bands at 2 k-points) to 2.2 min (bands at 320 k-points) on 16 vCPUs, summing to 5.5 min.", "BoltzTraP2, band interpolation and Boltzmann transport (67 atoms, 10 bands, 269 irreducible k-points): 3 s on 4 vCPUs (AMD EPYC).", "Together these used 88 vCPU-minutes."]}}